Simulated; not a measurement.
{"formula": "TiFe", "space_group": "Pm-3m", "property": "the elastic constants, and the bulk, shear and Young's moduli, in a hybrid", "method": {"name": "small strains in a hybrid, starting from the crystal as relaxed in PBE0", "program": "dft", "run_in": "PBE0", "in_general": "The crystal is strained slightly along each independent direction, in the hybrid that relaxed it and its own magnetic order. Each cell's atoms are relaxed on a coarse k-mesh, and r²SCAN's change of stress on a fine one corrects for that, except in a magnetic or correlated insulator, or where a strain nearly closes r²SCAN's gap. The moduli are Hill's means at 0 K. The DFT code relaxes the crystal and each strained cell's atoms, and gives the stresses. Our own scripts combine them and fit the constants."}, "caution": "Some of these results are doubtful; see the notes after them.", "values": {"bulk_modulus_in_GPa": null, "shear_modulus_in_GPa": null, "Young's_modulus_in_GPa": null}, "structure": {"cell": {"a": 3.07}, "sites": [["Ti", "1a", 0, 0, 0], ["Fe", "1b", 0.5, 0.5, 0.5]], "relaxed_in": "PBE0", "starting_structure": "a measured one from the Crystallography Open Database"}, "notes_on_the_results": {"notes": ["There are no reliable elastic constants in PBE0. A strained cell lies 3.0 meV per atom lower than it would if its stress were linear in the strain, so the stresses give no reliable elastic constants. That can happen where a strain lets an open shell's orbitals or spins settle into another state, or where the crystal is near an instability.", "A linear fit to the stresses all the same gives, in GPa, C₁₁ = 142, C₁₂ = 75.5, C₄₄ = −56.2 (atoms relaxed under strains of about 2%). By those the crystal would be mechanically unstable. These numbers may be far off, and don't count as results."]}, "run_times": {"this_calculation": ["r²SCAN relaxation in a fixed cell for the elastic constants, 3 runs (2 atoms, 27×27×27 k-mesh, spin-polarised, 1 step): 15 to 33 s each on 16 vCPUs (AMD EPYC), summing to 80 s.", "PBE0 relaxation in a fixed cell for the elastic constants, 3 runs (2 atoms, 1,458 k-points, spin-polarised, 1 step): 63 s to 5.6 min each on 16 vCPUs (AMD EPYC), summing to 8.8 min.", "r²SCAN single point for the elastic constants, 6 runs (2 atoms, spin-polarised): from 5 s (1,458 k-points) to 32 s (27×27×27 k-mesh) on 4 vCPUs (Intel Xeon), summing to 1.7 min.", "r²SCAN single point for the elastic constants, 2 runs (2 atoms, 27×27×27 k-mesh, spin-polarised): 23 to 26 s each on 16 vCPUs (AMD EPYC).", "PBE0 single point for the elastic constants, 2 runs (2 atoms, 2,000 k-points, spin-polarised): 3.1 to 5.1 min each on 16 vCPUs (AMD EPYC).", "Together these used 5.2 vCPU-hours."]}}